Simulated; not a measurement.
{"formula": "Ti3Pt2Zn2", "space_group": "Cmmm", "property": "electric field gradients and quadrupole couplings", "method": {"name": "r²SCAN", "program": "dft", "known_error": "These runs use the DFT code's usual PAW data, as the ground state did."}, "notes": ["The gradients are for atoms at rest. Vzz is the tensor's principal value of largest size. A coupling is the size of eQVzz/h, for the isotope's tabulated quadrupole moment Q (Stone, IAEA, INDC(NDS)-0833, 2021). A site's number counts its element's sites in the structure's order.", "Spin–orbit coupling is left out, which can move the gradients at and beside Pt. In our tests it moved some heavy elements' by next to nothing, and Bi's in Bi₂Se₃ by over half.", "We haven't compared a gradient at Pt with measurement, so the known error doesn't cover it.", "The gradients are those of the magnetic state, whose order, uneven filling of the orbitals or slight distortion can give a site a gradient or an asymmetry that the structure's symmetry forbids. Where it makes a site's atoms differ, the largest is given. An NQR line leaves out the hyperfine field of that order, which would split it.", "The remaining notes are on the crystal's structure and ground state.", "r²SCAN can give a metal moments that are too large, or that the real one lacks, and can choose the wrong order."], "caution": "Some of these results are doubtful; see the notes after them.", "values": {"sites": {"Ti1": {"Vzz_1e21_V_per_m2": 0.62, "asymmetry": 0.39, "isotope": "49Ti", "quadrupole_coupling_size_MHz": 3.69, "highest_NQR_line_MHz": 0.779}, "Ti2": {"Vzz_1e21_V_per_m2": -3.56, "asymmetry": 0.22, "isotope": "49Ti", "quadrupole_coupling_size_MHz": 21.3, "highest_NQR_line_MHz": 4.53}, "Pt": {"Vzz_1e21_V_per_m2": -9.48, "asymmetry": 0.72, "Vzz_axis": "along a"}, "Zn": {"Vzz_1e21_V_per_m2": 6.28, "asymmetry": 0.18, "isotope": "67Zn", "quadrupole_coupling_size_MHz": 18.5, "highest_NQR_line_MHz": 5.52}}}, "structure": {"cell": {"a": 4.047, "b": 18.523, "c": 2.819}, "sites": [["Ti", "2a", 0, 0, 0], ["Ti", "4i", 0, 0.1473, 0], ["Pt", "4j", 0, 0.4241, 0.5], ["Zn", "4j", 0, 0.2841, 0.5]], "relaxed_in": "r²SCAN", "starting_structure": "a calculated one from the Alexandria database"}, "ground_state": {"method": "r²SCAN", "program": "dft", "energy_above_hull_meV_per_atom": 64, "magnetic_order": "antiferromagnetic"}, "notes_on_the_results": {"notes": ["By Löwdin's projections in the DFT code, Pt's d orbitals hold 8.93 electrons, and dxy + dx²−y² − (dxz + dyz)/2 − dz² is +0.01, with z along the axis of Vzz. These counts move charge from anions to cations, so they compare only between sites with like neighbours, and to about 0.03 electron. A positive imbalance makes Vzz more positive, but uneven p orbitals, which aren't counted, often outweigh it.", "The gradient at Pt is what is left of large parts that cancel.", "At Ti1, Ti2 and Zn, a coarser mesh of k-points may change the gradient by up to a quarter, or by 0.04 × 10²¹ V/m² where it is small."]}, "run_times": {"this_property": ["r²SCAN single point with electric field gradients (14 atoms, 896 k-points, spin-polarised): 1.9 min on 16 vCPUs (Intel Xeon).", "r²SCAN single point with electric field gradients on a coarser k-mesh as a check (14 atoms, 440 k-points, spin-polarised): 69 s on 16 vCPUs (Intel Xeon).", "r²SCAN single point (14 atoms, 440 k-points, spin-polarised): 58 s on 16 vCPUs (AMD EPYC).", "Together these used 65 vCPU-minutes."]}}